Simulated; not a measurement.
{"formula": "Cu2GaAlSe4", "space_group": "I-42m", "property": "doping limits", "method": {"name": "r²SCAN supercells of the charged native defects, at one k-point, corrected for their size, and set against HSE06's band edges", "program": "VASP 6.6.1, with our DFT code for the band edges and the permittivity, and pydefect 0.10.1 for the correction", "known_error": "Where two crystals' limits differed by 0.75 eV or more, the one with the lower value had reached the higher measured carrier density in 26 of 26 p-type pairs, mostly against three oxides, and 36 of 47 n-type ones, and in wide gaps the limits can be too hopeful by 0.7 eV or more."}, "notes": ["The limits are from vacancies of Cu, Ga, Al and Se; interstitial Cu, Ga, Al and Se; the antisites Se on Cu, Se on Ga, Se on Al, Cu on Se, Ga on Se, Ga on Cu, Al on Se, Al on Cu, Cu on Ga, Cu on Al and Ga on Al. Net charges are in brackets, with any spin. With its electrons paired, each is taken at its usual charges, or, if it has none, at growing charges of both signs, up to one that is too great for it, and beyond 4 only as far as its ions' full charges lead. Unpaired electrons are tried where one of those states has a level for them. A listed state needn't be the defect's stable one anywhere in the gap, and at a high charge may include carriers that the host traps beside it. The supercell has 48 atoms, and its images lie 10.4 Å apart. There, at one mean-value k-point, away from Γ, VASP relaxed 79 defect structures with PBEsol, and then, with r²SCAN, each defect's best at each charge that it held. A relaxation stops, often at its first step in the second functional, once it is predicted to gain under 4 meV more in the first or 8 meV in the second, and that gain is counted. One that runs out of steps may have up to 50 meV left. The size correction (after Kumagai and Oba) uses a static permittivity of 9.9 to 10.7 by axis.", "A limit is the Fermi level at which the first of these native defects costs nothing, and says nothing of whether a dopant dissolves or is shallow.", "The remaining notes are on the crystal's structure and ground state.", "r²SCAN puts Cu's and Ag's filled d levels too high, so such a compound's gap is typically 0.6 to 1.1 eV too narrow, and can close."], "structure": {"cell": {"a": 5.542, "c": 11.294}, "sites": [["Cu", "4d", 0, 0.5, 0.25], ["Ga", "2a", 0, 0, 0], ["Al", "2b", 0, 0, 0.5], ["Se", "8i", 0.2481, 0.2481, 0.3728]], "relaxed_in": "r²SCAN", "starting_structure": "a calculated one from the Alexandria database"}, "values": {"host_band_gap_eV": 1.37, "p_type_limit_above_valence_band_eV": -0.34, "n_type_limit_below_conduction_band_eV": 0.46, "growth_for_these_limits": "the best for each doping"}, "ground_state": {"method": "r²SCAN", "program": "our DFT code", "energy_above_hull_meV_per_atom": 13, "magnetic_order": "none"}, "notes_on_the_results": {"notes": ["Aligned by the mean electrostatic potential, HSE06's valence-band top lies 0.63 eV below r²SCAN's, and its conduction-band bottom 0.12 eV above r²SCAN's, whose gap is 0.62 eV with the supercell's settings. The chemical potentials are bounded by the crystal's competing phases, calculated in our DFT code with r²SCAN at 0 K. Any lower form of its own formula is ignored. These energies put the crystal 13 meV per atom above its competing phases of other formulas, which is within the functional's error, so it is taken as level with them, which narrows the chemical potentials' range or fixes them.", "p-type limit: −0.34 eV, counted from the valence-band top into the gap, and so inside the band. Only with the Fermi level there would Ga on Cu (2+) and Al on Cu (2+) cost nothing. This is with chemical potentials, counted from the elements at 0 K, of −0.48 eV for Cu, −1.82 eV for Ga, −2.53 eV for Al and 0.00 eV for Se, in equilibrium with elemental Se, solid CuAlSe₂ from the Materials Project, solid CuGaSe₂ from the Materials Project and solid Cu₂GaSe₃ from OQMD. The limit depends on how stable solid Cu₂GaSe₃ really is, for which only a predicted structure was used.", "In that growth, with the Fermi level at the valence-band top, the formation energies, in the order in which the donors would pin it, are 0.68 eV for Ga on Cu (2+), 0.68 eV for Al on Cu (2+), 1.08 eV for Se on Al (+), 1.12 eV for interstitial Cu (+), 1.13 eV for Se on Ga (+), 3.38 eV for interstitial Al (3+), 3.51 eV for interstitial Ga (3+), 2.71 eV for the Se vacancy (2+), 1.65 eV for Se on Cu (+), 5.64 eV for Ga on Se (3+), 1.91 eV for Ga on Cu (+, spin 1/2), 4.01 eV for interstitial Al (2+, spin 1/2), 4.18 eV for interstitial Ga (2+, spin 1/2), 2.17 eV for Al on Cu (+, spin 1/2), 7.01 eV for Al on Se (3+), 4.86 eV for Ga on Se (2+, spin 1/2), 3.56 eV for the Se vacancy (+, spin 1/2), 3.72 eV for interstitial Ga (+), 4.07 eV for Ga on Se (+), 4.63 eV for Cu on Se (+) and 5.19 eV for Al on Se (+). Where a defect costs more at a greater charge, by these energies it never takes that charge with the Fermi level in the gap. Ga on Cu (2+) has 4 Se at 2.42 Å, where Cu had 4 Se at 2.40 Å.", "n-type limit: 0.46 eV, counted from the conduction-band bottom into the gap. With the Fermi level there, the Cu vacancy (−) and Cu on Al (−, spin 1/2) cost nothing. This is with chemical potentials, counted from the elements at 0 K, of 0.00 eV for Cu, −1.16 eV for Ga, −1.87 eV for Al and −0.57 eV for Se, in equilibrium with elemental Cu, solid CuAlSe₂ from the Materials Project and solid CuGaSe₂ from the Materials Project.", "In that growth, with the Fermi level at the conduction-band bottom, the formation energies, in the order in which the acceptors would pin it, are −0.46 eV for the Cu vacancy (−), −0.46 eV for Cu on Al (−, spin 1/2), −0.40 eV for Cu on Ga (−, spin 1/2), −0.69 eV for Cu on Al (2−), −0.64 eV for Cu on Ga (2−), 0.23 eV for the Al vacancy (3−), 0.19 eV for the Al vacancy (2−, spin 1/2), 0.32 eV for the Ga vacancy (3−), 0.27 eV for the Ga vacancy (2−, spin 1/2), 1.96 eV for the Se vacancy (2−), 3.49 eV for Cu on Se (3−), 5.31 eV for Ga on Se (3−), 5.65 eV for Al on Se (3−), 3.83 eV for interstitial Se (2−), 3.98 eV for Ga on Se (2−, spin 1/2), 2.05 eV for the Se vacancy (−, spin 1/2), 5.05 eV for Al on Se (2−, spin 1/2), 2.72 eV for Cu on Se (−), 3.17 eV for Ga on Se (−), 3.35 eV for interstitial Se (−, spin 1/2) and 4.37 eV for Al on Se (−). Where a defect costs more at a greater charge, by these energies it never takes that charge with the Fermi level in the gap. Around the Cu vacancy (−), its 4 nearest Se (at first 2.40 Å away) move about 0.1 Å inwards.", "Se on Cu (3+), Se on Cu (2+), Se on Ga (3+), Se on Ga (2+), Se on Al (3+), Se on Al (2+), Cu on Se (3+), Cu on Se (2+), Ga on Se (5+), Ga on Se (4+), Al on Se (5+), Al on Se (2+) and Al on Se (4+) are left out, since each doesn't hold that charge here, and takes electrons from the valence band or from distant atoms. Ga on Al (2−) and Ga on Al (−) are left out, since each doesn't hold that charge here, and gives electrons to the conduction band or to distant atoms. Whether a defect holds a charge was tested only in PBEsol or r²SCAN, so a state that is left out might be held with the Fermi level between r²SCAN's band edge and HSE06's. The p-type limit lies beyond r²SCAN's own band edge, so such a state could pin the Fermi level sooner. A hole or an electron in a wide orbital that is made of a band's own states is taken to move with that band's edge from r²SCAN to HSE06. The formation energies above include that change, which is 0.63 eV for interstitial Ga (2+, spin 1/2), 1.25 eV for Cu on Se (+), 1.25 eV for Ga on Se (3+), 0.63 eV for Ga on Se (2+, spin 1/2), 1.25 eV for Al on Se (3+), 0.12 eV for Al on Cu (+, spin 1/2) and 0.24 eV for Ga on Se (3−).", "The remaining notes are on the crystal's structure and ground state.", "Another structure of this formula, one from the Materials Project in space group I-4, lies 12 meV per atom below the crystal."]}, "run_times": {"this_property": ["Our DFT code, r²SCAN single point (8 atoms, 75 k-points): 7 s on 4 vCPUs (AMD EPYC).", "Our DFT code, HSE06 single point with band energies (8 atoms, 5×5×5 k-mesh, bands at 1 k-point): 75 s on 16 vCPUs (AMD EPYC).", "Our DFT code, r²SCAN single point with band energies (8 atoms, 147 k-points, bands at 4 k-points): 8 s on 4 vCPUs (AMD EPYC).", "Our DFT code, r²SCAN DFPT Γ-point phonons, permittivity and Born charges with their ground state (8 atoms, 245 k-points, further k-points of its own for the field's response): 2.5 min on 16 vCPUs (Intel Xeon).", "pydefect, finite-size charge corrections, 122 runs: 2 to 3 s each on 4 vCPUs (AMD EPYC), summing to 4.3 min.", "Its runs, timed or not, include those on the perfect crystal, and any on an element, but not those behind its hull of competing phases."]}}